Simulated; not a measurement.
{"formula": "Na3NpO4(O2)", "space_group": "P2_1/c", "property": "refractive index and optical absorption", "method": {"name": "r²SCAN by independent particles, moved to HSE06's gap, without excitons, local fields, phonons or spin–orbit coupling", "program": "dft", "known_error": "In our tests on 54 crystals with direct gaps over 1.2 eV, it missed the refractive index measured below the gap by 3% on average, while Abbe numbers were about a quarter too high, and absorption near the edge was often only half the measured."}, "notes": ["The onsets share the error of HSE06's gap. In our three tests on gaps that end in an empty f level, HSE06 without spin–orbit coupling lay 0 to 1.1 eV above the measured optical gap.", "Coordinates of k are in the reciprocal axes of the conventional cell.", "The remaining notes are on the crystal's structure and ground state.", "Where empty 5f levels set the gap, that in r²SCAN can be far narrower than a hybrid functional's, and we haven't tested it against measurement.", "With spin–orbit coupling a gap in r²SCAN is usually too narrow, so it needn't be nearer the real one than the gap without."], "caution": "Some of these results are doubtful; see the notes after them.", "structure": {"cell": {"a": 5.318, "b": 6.102, "c": 9.937, "beta": 122.03}, "sites": [["Na", "2a", 0, 0, 0], ["Na", "4e", 0.2456, 0.0512, 0.7676], ["Np", "2d", 0.5, 0, 0.5], ["O", "4e", 0.1015, 0.5929, 0.0205], ["O", "4e", 0.2332, 0.0488, 0.2755], ["O", "4e", 0.4587, 0.2029, 0.0341]], "relaxed_in": "r²SCAN", "starting_structure": "a calculated one from the Alexandria database"}, "values": {"refractive_index_at_long_wavelengths": 1.88, "electronic_permittivity": 3.53, "refractive_index_at_589_nm": 1.96, "refractive_index_at_589_nm_by_polarisation": {"at 6° from c": 1.93, "along b": 1.94, "nearly perpendicular to the bc plane": 2.0}, "birefringence_at_long_wavelengths": 0.063, "birefringence_at_589_nm": 0.077, "abbe_number": null, "onset_of_direct_absorption_at_1_per_μm_eV": 2.66, "onset_above_band_gap_eV": 0.12, "onset_of_direct_absorption_at_10_per_μm_eV": 3.51, "direct_absorption_at_589_nm_per_μm": 0, "efficiency_of_an_ideal_solar_cell_0.5_μm_thick_by_direct_absorption_percent": 7.8}, "ground_state": {"method": "r²SCAN", "program": "dft", "energy_above_hull_meV_per_atom": 81, "magnetic_order": "none"}, "notes_on_the_results": {"notes": ["Every transition is moved up by 1.68 eV, which makes the least direct gap 2.56 eV, as in HSE06. The band gap in HSE06 is 2.54 eV, and without phonons nothing is absorbed between the two.", "The transition across r²SCAN's least direct gap, at the zone-boundary point k = (0.5, 0, 0), is forbidden or nearly so: its Kane energy 2|p|²/m is under 0.01 eV. No transition at that point up to 3.0 eV higher has a mean Kane energy of 1 eV.", "Some polarisation reaches 1 per μm at 2.62 eV, and at 3.38 eV all of them do, a spread of 0.77 eV. The first polarisation lies along a and the last along b, 90° apart. In between, the strongest absorption falls back to 1.7 per μm, at 3.31 eV.", "Up to 10 eV, the mean ε₂, smoothed by 0.1 eV, has 6 peaks, of which the lowest in energy and the most prominent are 0.42 at 2.8 eV, 2.4 at 3.7 eV, 4.9 at 4.7 eV and 5.3 at 8.9 eV.", "The mean index rises by 0.0962 from 656 to 486 nm, for an Abbe number of 10.0, which doesn't count, since the crystal absorbs at or near those wavelengths.", "Sunlight (AM1.5G) offers 5.8 mA/cm² above the band gap of 2.54 eV, of which a film 500 nm thick on a mirror, with no reflection at its front, absorbs 3.8. With only the radiative loss of a perfect absorber with that gap, a film's efficiency would be 7.8%. That is as uncertain as the absorption near the edge.", "The shift exceeds the gap that it corrects, so the strength of the absorption near the edge is uncertain. With an empty 5f shell, the real absorption can begin far under HSE06's gap. UO₃'s begins about 1 eV under it (Wei et al., Chem. Sci. 16, 6744, 2025), and uranyl salts absorb from 2.5 eV (Skrodzki et al., Sci. Rep. 8, 11629, 2018), though our HSE06 gives UO₂F₂ a gap of 5.0 eV. If p, d or f levels of Np form a band edge, spin–orbit coupling mixes them, which can brighten a weak or forbidden transition, though not one that parity forbids, and can shrink the spread between polarisations. r²SCAN misplaces the f levels of Np, so the transitions from or to them are unreliable.", "Spin–orbit coupling, which is left out, narrows the least direct gap by 0.21 eV, and may move the onsets by as much."]}, "run_times": {"this_property": ["HSE06 single point with band energies (20 atoms, 60 k-points, bands at 6 k-points): 4.9 min on 16 vCPUs (Intel Xeon).", "r²SCAN single point with independent-particle optics, 2 runs (20 atoms, 120 k-points): 12 s (1 k-point for the optics, 50 empty bands) and 3.9 min (84 empty bands, k·p interpolation between the k-points) on 16 vCPUs (Intel Xeon).", "Together these used 2.4 vCPU-hours."]}}